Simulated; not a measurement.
{"formula": "TaPtGa", "space_group": "F-43m", "property": "point defect", "of": {"defect": "Ge on Ga's site"}, "method": {"name": "r²SCAN supercell at one k-point, searched from several starting structures in PBEsol, corrected for its size, and set against HSE06's band edges", "program": "VASP 6.6.1, with our DFT code for the band edges and the permittivity, and pydefect 0.10.1 for the correction"}, "notes": ["Charges from +1 to −1 were calculated, in a supercell of 48 atoms whose images lie 10.4 Å apart. There, at one mean-value k-point, away from Γ, VASP relaxed ten defect structures with PBEsol, and then, with r²SCAN, the best at each charge that the defect held. A relaxation stops, often at its first step in the second functional, once it is predicted to gain under 4 meV more in the first or 8 meV in the second, and that gain is counted. One that runs out of steps may have up to 50 meV left. The size correction (after Kumagai and Oba) uses a static permittivity of 24.", "Only the nearest neighbours are listed, so longer bonds may be left out.", "The remaining notes are on the crystal's structure and ground state.", "In an intermetallic compound, boride, carbide or silicide of a transition metal, the gap in r²SCAN can be too wide as well as too narrow.", "With spin–orbit coupling a gap in r²SCAN is usually too narrow, so it needn't be nearer the real one than the gap without."], "caution": "Some of these results are doubtful; see the notes after them.", "values": {"host_band_gap_eV": 1.63, "stable_charges": [1, 0], "further_charges_may_be_stable": true, "transition_levels": [{"charges": "+1/0", "above_valence_band_eV": 1.62, "below_conduction_band_eV": 0.01, "kind": "shallow donor"}], "formation_energy_with_fermi_level_at_valence_band_top_eV": {"+1": -1.01, "0": 0.61}, "formation_energy_with_fermi_level_in_mid_gap_eV": -0.2, "growth_for_these_energies": {"favours_the_defect": "most", "chemical_potentials_from_elements_at_0_K_eV": {"Ge": -0.08, "Ga": -0.54}, "in_equilibrium_with": ["solid TaPt₂ from the Materials Project", "solid Ta₅Ge₃ from our own calculations", "solid Pt₂GaGe (structure by analogy)"]}}, "structure": {"cell": {"a": 6.018}, "sites": [["Ta", "4a", 0, 0, 0], ["Pt", "4c", 0.25, 0.25, 0.25], ["Ga", "4b", 0.5, 0.5, 0.5]], "relaxed_in": "r²SCAN", "starting_structure": "a calculated one from the Open Quantum Materials Database"}, "ground_state": {"method": "r²SCAN", "program": "our DFT code", "energy_above_hull_meV_per_atom": 0, "magnetic_order": "none"}, "notes_on_the_results": {"notes": ["Aligned by the mean electrostatic potential, HSE06's valence-band top lies 0.21 eV below r²SCAN's, and its conduction-band bottom 0.16 eV above r²SCAN's, whose gap is 1.26 eV with the supercell's settings. These values leave out spin–orbit coupling, which narrows the ground state's gap by 0.16 eV. Unless it is said below, a deep level stays put while those edges move, so its depth changes by that edge's shift.", "The level (+1/0) is shallow: no deeper state of its electron was found by a search that began in PBEsol, and a hydrogen-like model with a calculated band mass of 0.24 free-electron masses binds it by under 0.01 eV.", "At a charge of +1, it has 4 Pt at 2.59 Å and 6 Ta at 3.03 Å, where Ga had 4 Pt at 2.61 Å and 6 Ta at 3.01 Å.", "This method can miss carriers that trap themselves on low-spin Co in its oxides, so it may miss one on Pt here, and a shallow level may in truth be deep. At a charge of −1 the extra electrons spread widely from each of the search's usual starting structures that settled in PBEsol, whose conduction band lies too low. So four distorted starting structures were relaxed again at a k-point where that band lies 0.51 eV higher. None gave a settled structure with those electrons localised in the gap. A DX centre isn't ruled out.", "With the Fermi level less than 1.01 eV above the valence-band top its energy is below zero, so it would form until it had pushed the Fermi level back."], "on_the_method": {"known_error": "Twenty donors' levels were 0.15 eV from measured ones on average, but the seven deeper than 0.1 eV were 0.4 off and the worst 1.4; formation energies were 0.5 eV off for Schottky and Frenkel pairs, nearly all in halides, and a like calculation of neutral oxygen vacancies was 0.8 eV off."}}, "run_times": {"this_property": ["Our DFT code, r²SCAN single point (3 atoms, 6×6×6 k-mesh): 5 s on 4 vCPUs (Intel Xeon).", "Our DFT code, HSE06 single point with band energies (3 atoms, 7×7×7 k-mesh, bands at 3 k-points): 15 s on 16 vCPUs (AMD EPYC).", "Our DFT code, r²SCAN single point with band energies (3 atoms, 7×7×7 k-mesh, bands at 4 k-points): 6 s on 4 vCPUs (Intel Xeon).", "Our DFT code, r²SCAN DFPT Γ-point phonons, permittivity and Born charges with their ground state (3 atoms, 432 k-points, 1,024-point k-mesh for the density and further k-points of its own for the field's response): 24 s on 4 vCPUs (AMD EPYC).", "pydefect, finite-size charge corrections, 9 runs: 2 to 4 s each on 4 vCPUs, summing to 24 s.", "Its runs, timed or not, include those on the perfect crystal, and any on an element, but not those behind its hull of competing phases."]}}